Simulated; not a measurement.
{"formula": "TlNiTc2O8", "space_group": "C2/m", "property": "Bader charges", "method": {"name": "r²SCAN+U (U = 2.4 eV on Ni), with Bader's analysis of the density", "program": "our DFT code", "known_error": "In our tests on over 100 crystals, our DFT code's and VASP's mean charges of an element differed by 0.01 e in the median, and by about 0.3 e at most, in perchlorates, where our DFT code's match a calculation with all the electrons."}, "notes": ["Sites are numbered by element in the order of the structure's list, and are given only where an element's atoms differ by 0.05 e or more.", "A Bader charge is not an oxidation state: in a salt it's usually smaller, and in an alloy it also counts how the atoms share the space.", "Our own script averages the atoms' charges, and gives any maximum of the density on a bond between two like atoms of a non-metal or metalloid to those atoms.", "Electrons between the atoms, as in an electride, count as an atom's unless the density has a maximum there.", "The values leave out spin–orbit coupling.", "The remaining notes are on the crystal's structure and ground state.", "r²SCAN+U can choose the wrong magnetic order, or give one to a crystal that really has none."], "caution": "The crystal's structure or ground state is in some doubt; see the notes after the results.", "values": {"mean_charges_e": {"Tl": 0.89, "Ni": 1.42, "Tc": 2.5, "O": -0.91}, "charges_of_unlike_sites_e": {"O1": -0.9, "O2": -0.86, "O3": -0.95}, "mean_basin_volumes_Å3": {"Tl": 29.3, "Ni": 8.6, "Tc": 11.7, "O": 16.4}}, "structure": {"cell": {"a": 8.817, "b": 5.719, "c": 7.913, "beta": 96.16}, "sites": [["Tl", "2a", 0, 0, 0], ["Ni", "2c", 0, 0, 0.5], ["Tc", "4i", 0.3797, 0, 0.7053], ["O", "4i", 0.227, 0, 0.5478], ["O", "4i", 0.3143, 0, 0.9019], ["O", "8j", 0.0093, 0.2493, 0.3153]], "relaxed_in": "r²SCAN+U (U = 2.4 eV on Ni)", "starting_structure": "a calculated one from the Alexandria database"}, "ground_state": {"method": "r²SCAN+U", "program": "our DFT code", "energy_above_hull_meV_per_atom": 57, "magnetic_order": "ferromagnetic"}, "notes_on_the_results": {"notes": ["The basins leave out 3% of the cell, where the density is under 0.001 electrons per bohr³.", "The remaining notes are on the crystal's structure and ground state.", "The ground state's Fermi level lies about 0.3 eV above a gap of about 2.5 eV, with 1 electron between them for every 12 atoms.", "The crystal comes out as a metal with its U, which suits insulators: a U favours moments, and an order of charges or orbitals that would open a gap can be missed."]}, "run_times": {"this_property": ["Our DFT code, r²SCAN+U single point with Bader charges (12 atoms, 480 k-points, spin-polarised): 62 s on 16 vCPUs (Intel Xeon)."]}}